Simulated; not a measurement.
{"formula": "C13H15CuN3O5", "space_group": "Pc", "property": "orbital make-up of the electronic states", "method": {"name": "r²SCAN+rVV10, with Löwdin's projections of the states", "program": "our DFT code", "known_error": "In our tests on 61 crystals, our DFT code and VASP agreed within 0.05 eV on a centre and 1 point on a share nine times in ten, but another choice of orbitals often changes a share by 10 to 60% of itself, and typically moves a centre by 0.1 eV, or by 0.3 for an early metal's d and 0.7 for a metal's p."}, "notes": ["Our DFT code projects the states on free atoms' orbitals, made orthogonal by Löwdin's method, and our own script averages over energy, so counts and shares are approximate.", "A shell's centre is the mean energy of the middle 80% of its filled states, over all its element's atoms, and its marks are the means around their 10% and 90% points. Its count includes its share of the bonds, so a formally empty shell has one too.", "What a shell has below the lowest energy that is counted, as in the 2s bands of N, O and F, is left out, so its count can be short.", "Energies are from the valence-band top, and states are counted down to −12 eV. A shell may have gaps between its marks, so its centre is a mean and needn't be a level. Weight in a distant band can pull a mark far out, and the centre too.", "The shares of the highest filled and the lowest empty state are means over any states that are degenerate with them. Those within 0.3 eV can differ, since a flatter band nearby can outweigh that state.", "The rest of the states lies in shells that aren't named, such as most elements' outer s, or in no orbital, as between the atoms. Most metals' empty p shells aren't projected on, so their neighbours' counts and shares take in part of that weight.", "The remaining notes are on the crystal's structure and ground state.", "r²SCAN binds monovalent Cu in oxides too weakly against divalent Cu and the metal, by about 0.1 eV for each Cu atom in our test against measurement. So it makes Cu₂O unstable against CuO and Cu, though the real one is stable.", "Without a U, the gap in r²SCAN+rVV10 of a compound with moments on an open d shell can be several times too narrow.", "r²SCAN+rVV10 can choose the wrong magnetic order, or give one to a crystal that really has none."], "caution": "The crystal's structure or ground state is in some doubt; see the notes after the results.", "values": {"filled_shells": {"N 2p": {"electrons_per_atom": 3.4, "centre_eV": -4.98, "lower_mark_eV": -9.3, "upper_mark_eV": -1.8}, "H 1s": {"electrons_per_atom": 0.6, "centre_eV": -6.05, "lower_mark_eV": -9.2, "upper_mark_eV": -3.7}, "Cu 3d": {"electrons_per_atom": 9.3, "centre_eV": -2.08, "lower_mark_eV": -4.5, "upper_mark_eV": -0.6}, "C 2p": {"electrons_per_atom": 2.6, "centre_eV": -5.67, "lower_mark_eV": -9.4, "upper_mark_eV": -2.4}, "O 2p": {"electrons_per_atom": 4.8, "centre_eV": -3.71, "lower_mark_eV": -7.8, "upper_mark_eV": -1.1}}, "shares_within_0.3_eV_of_the_valence_band_top_percent": {"O 2p": 33, "Cu 3d": 32, "N 2p": 19, "C 2p": 7, "H 1s": 2, "the rest": 8}, "shares_within_0.3_eV_of_the_conduction_band_bottom_percent": {"Cu 3d": 57, "O 2p": 17, "N 2p": 11, "C 2p": 5, "H 1s": 1, "the rest": 8}, "shares_of_the_highest_filled_state_percent": {"O 2p": 34, "Cu 3d": 31, "N 2p": 18, "C 2p": 7, "H 1s": 2, "the rest": 8}, "shares_of_the_lowest_empty_state_percent": {"Cu 3d": 57, "O 2p": 17, "N 2p": 11, "C 2p": 6, "H 1s": 2, "the rest": 8}}, "structure": {"cell": {"a": 8.845, "b": 7.796, "c": 10.399, "beta": 103.75}, "sites": [["N", "2a", 0, 0.0941, 0], ["N", "2a", 0.1946, 0.2425, 0.9236], ["N", "2a", 0.5784, 0.1162, 0.4353], ["H", "2a", -0.0513, 0.3961, 0.13], ["H", "2a", 0.078, 0.4527, 0.7262], ["H", "2a", 0.0416, 0.0303, 0.1971], ["H", "2a", 0.1501, 0.2564, 0.383], ["H", "2a", 0.3265, 0.2505, 0.6088], ["H", "2a", 0.3995, 0.2983, 0.0609], ["H", "2a", 0.4346, 0.4245, 0.8375], ["H", "2a", 0.538, 0.0824, 0.2338], ["H", "2a", 0.594, 0.4441, 0.4108], ["H", "2a", 0.6048, 0.1638, 0.6349], ["H", "2a", 0.5873, 0.4583, 0.7545], ["H", "2a", 0.7667, 0.1847, 0.1897], ["H", "2a", 0.8738, 0.2502, 0.3249], ["H", "2a", 0.883, 0.4567, 0.7364], ["H", "2a", 0.9763, 0.1766, 0.8077], ["Cu", "2a", 0.7923, 0.0204, 0.4575], ["C", "2a", 0.0543, 0.1723, 0.9056], ["C", "2a", 0.0894, 0.0928, 0.1229], ["C", "2a", 0.2349, 0.17, 0.1528], ["C", "2a", 0.2843, 0.2414, 0.0465], ["C", "2a", 0.2703, 0.2156, 0.3971], ["C", "2a", 0.3306, 0.1702, 0.2891], ["C", "2a", 0.3684, 0.2133, 0.523], ["C", "2a", 0.4859, 0.1207, 0.3137], ["C", "2a", 0.5227, 0.1639, 0.5389], ["C", "2a", 0.5603, 0.4416, 0.8507], ["C", "2a", 0.6418, 0.2883, 0.9245], ["C", "2a", 0.9216, 0.3475, 0.5566], ["C", "2a", 0.9587, 0.474, 0.6689], ["O", "2a", 0.6439, 0.2701, 0.0442], ["O", "2a", 0.7021, 0.1822, 0.8571], ["O", "2a", 0.8367, 0.1458, 0.2722], ["O", "2a", 0.8728, 0.2005, 0.5852], ["O", "2a", 0.9411, 0.3891, 0.4459]], "relaxed_in": "r²SCAN+rVV10", "starting_structure": "a measured one from the Crystallography Open Database"}, "ground_state": {"method": "r²SCAN+rVV10", "program": "our DFT code", "energy_above_hull_meV_per_atom": 196, "magnetic_order": "antiferromagnetic", "kind_of_order_is_decided_in_this_method": false}, "notes_on_the_results": {"notes": ["The remaining notes are on the crystal's structure and ground state.", "Its volume ends 6% smaller than in the measured structure from which it began. The calculation leaves out thermal and zero-point expansion.", "The magnetic order is undecided, since the lowest states are too close to rank with confidence.", "The gap depends on the order: in r²SCAN+rVV10 and on the same k-points, another state, with a net moment of 1.0 μB per formula unit, has a gap that is 0.06 eV narrower."]}, "run_times": {"this_property": ["Our DFT code, r²SCAN+rVV10 single point with density of states (74 atoms, 36 k-points, 294-point k-mesh for the density of states, spin-polarised): 15 min on 16 vCPUs (AMD EPYC)."]}}